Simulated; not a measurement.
{"formula": "La2MgNi4Ge3", "space_group": "P-4m2", "property": "optical response and colour of a metal", "method": {"name": "r²SCAN", "program": "dft", "known_error": "In our tests on 21 metals, its reflectance near 633 nm missed the measured one by 4 percentage points in the median, but by 19 to 28 in copper, TiN and AuAl₂, and in an earlier test by 38 in VN."}, "notes": ["The spectrum is that of independent particles, without local fields or spin–orbit coupling. The free electrons' damping isn't calculated, but taken as 0.1 eV. The transitions between bands are smeared by 0.1 eV, and their lifetimes, which would smooth peaks and dips, are left out.", "A reflectance is a flat surface's at normal incidence, and the colour is that of its mirror reflection in daylight. They and ε are means over polarisations. The film is free-standing and has that mean ε, and the sunlight is AM1.5G. The sphere is far smaller than the wavelength, and a value for a range is a mean over photon energy.", "r²SCAN misplaces the f levels of La, so the transitions from or to them are unreliable.", "The lowest plasmon is taken as the first energy at which ε₁ rises through zero with an ε₂ under 2, or under 5 if that zero is sharp. The strongest peak of energy loss can lie far higher. Over 8 eV ε₁ often grazes zero, so the plasmon can be many eV wide, and another zero could have counted. Its energy hasn't been tested against measurement."], "structure": {"cell": {"a": 4.191, "c": 9.927}, "sites": [["La", "2g", 0, 0.5, 0.2593], ["Mg", "1a", 0, 0, 0], ["Ni", "1c", 0.5, 0.5, 0.5], ["Ni", "1d", 0, 0, 0.5], ["Ni", "2g", 0, 0.5, 0.862], ["Ge", "1b", 0.5, 0.5, 0], ["Ge", "2g", 0, 0.5, 0.621]], "relaxed_in": "r²SCAN", "starting_structure": "a calculated one from the Alexandria database"}, "values": {"unscreened_plasma_energy_of_free_electrons_eV": 3.65, "least_unscreened_plasma_energy_over_polarisations_eV": 2.74, "polarisation_of_plasmon_and_onset": "across c", "lowest_plasmon_eV": 14.7, "interband_onset_eV": null, "reflectance_percent": {"450 nm": 43, "550 nm": 50, "633 nm": 52, "650 nm": 53}, "permittivity_at_633_nm": {"ε1": -1.0, "ε2": 16}, "interband_ε2": {"0.5 eV": 95, "0.75 eV": 38, "1 eV": 25, "1.25 eV": 17, "1.5 eV": 17, "2 eV": 15, "3 eV": 9.6, "5 eV": 7.9}, "plasmonic_quality_−ε1/ε2_at_633_nm": 0.07, "colour_CIELAB": {"L*": 76, "a*": -1, "b*": 7, "C*": 7}, "sunlight_absorbed_by_an_opaque_piece_percent": 43, "daylight_through_a_10_nm_film_percent": 31, "width_of_hyperbolic_range_eV": 0.0, "absorption_of_a_small_sphere_in_water_um2_per_um3": {"400 to 700 nm": 21, "700 to 1350 nm": 7.2}, "mean_interband_ε2_from_800_to_2500_nm": 32}, "ground_state": {"method": "r²SCAN", "program": "dft", "energy_above_hull_meV_per_atom": 25, "magnetic_order": "none"}, "notes_on_the_results": {"notes": ["The free electrons' plasma energy is 3.65 eV (4.0 across c and 2.7 along c). The plasmon is given for light polarised across c, where the crystal conducts best. That polarisation's ε₁ first rises through zero at 1.39 eV, but with an ε₂ of 15 that is too damped to count as a plasmon. The lowest zero that is sharp, or has little loss, is the plasmon at 14.70 eV.", "Up to 8 eV, the mean ε₂ of the transitions between bands has a local peak of 8.0 at 6.5 eV. For light polarised across c, the ε₂ of the transitions between bands is already over 1 at 0.3 eV, the lowest energy that is looked at, so no onset is given. A clear window, in which it stays under 1 just above the plasmon, is looked for only where the plasmon lies under 5 eV.", "At 633 nm, by axis, ε is 0.67 + 18i across c and −4.4 + 11i along c. Depending on the polarisation, it reflects 51% across c and 54% along c, a contrast of 2 points by the unrounded values.", "The absorption of a small sphere of it in water has no strong, clear peak between 0.5 and 5 eV, but rises to 57 μm² per μm³ by 5 eV. The sphere's plasmon needs ε₁ near −3.5 and a small ε₂.", "From 2.23 eV to 2.90 eV, ε₁ is negative for one polarisation and positive for another, and that is the widest of several such stretches. But to count as hyperbolic it has to be larger in size than ε₂ in both, and no such range is 0.05 eV wide. Within that stretch it comes nearest at 2.52 eV, where ε is −2.4 + 12i across c and 1.3 + 11i along c."]}, "run_times": {"this_property": ["r²SCAN single point with independent-particle optics (10 atoms, 384 k-points, 192-point k-mesh for the optics, 172 bands, k·p interpolation between the k-points): 1.9 min on 4 vCPUs (AMD EPYC)."]}}